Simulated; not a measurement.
{"material": "amorphous B₀.₇Hf₀.₃O₁N₀.₄₃ on GaN", "family": "amorphous insulators on GaN and silicon carbide", "design": {"channel": "GaN", "host": "B", "guest": "Hf", "share": 0.3, "nitrogen": 0.3}, "what": "one periodic stack of amorphous B₀.₇Hf₀.₃O₁N₀.₄₃ and GaN(0001), with two interfaces", "formula": "Ga120Hf16B37H18N145O59", "method": "Quenched from the melt with the learned potential PET-MAD, and partly relaxed in r²SCAN with the channel's inner planes held. The barriers use this stack's line-up, HSE06 edges for the channel, and dielectric-dependent PBE0 edges for the vibrating glass. The channel is two mirrored halves, whose backs are capped with hydrogen and face each other across a gap.", "check_against_measurements": {"summary": "Barriers for holes were compared with 18 photoemission values from three groups, mostly of simple oxides on GaN. A change of insulator within one group's values was 0.63 eV off, against 1.03 eV for predicting no change, but among the metal oxides alone it was hardly better than predicting no change. Barriers for electrons failed the same check (1.6 eV off, no better than no change), and oxynitrides, the interface's own dipole and the other properties are unchecked.", "properties": {"barrier for holes": {"bar": "missed, with an error in a change of 0.63 eV, where 0.5 was allowed and predicting no change gives 1.03", "least_change_taken_as_resolved": "0.65 eV"}}, "failed": {"barrier for electrons": "an error in a change of 1.63 eV, against a bar of 0.50 and 1.60 for predicting no change"}}, "known_limit": "Against 12 measured cases on GaN and SiC, ten of this method's conduction edges were within about 0.8 eV, as often high as low. MgO's was about 3 eV too low, and that of an oxide of Al and Ti 1.5 eV too high. So a change in the barrier for electrons between insulators was no better than predicting none.", "caveats": ["By our own rule, a cell is partly crystallised if its cations' strongest Bragg peak is over half a perfect crystal's. Glassy ones have 0.15 to 0.4 of it, and some lie between.", "The hybrid's gaps of these glasses can miss those of real films by about 2 eV either way. Silica's is 9.9 eV against a measured 8.9 (Afanas'ev and Stesmans, 2000), and MgO's barriers on GaN are 2.3 eV for holes and 0.1 for electrons, against a measured 1.2 and 2.8 (Supardan and colleagues, 2019)."], "quench_ps": 13.8, "partly_crystallised": false, "strongest_bragg_peak_of_the_cations": 0.19, "barriers_ev": {"electrons": 2.929, "holes": 0.344}, "r2scan_gap_at_one_k_point_ev": 1.244, "largest_force_left_ev_angstrom": 0.398, "structure_from_learned_potential": {"lattice_angstrom": [[9.567, 5.524, 0.0], [-9.567, 5.524, 0.0], [0.0, 0.0, 46.236]], "sites_fractional": [["Ga", 0.9947, 0.4928, 0.6024], ["Ga", 0.1668, 0.8257, 0.6105], ["Ga", 0.9982, 0.992, 0.6068], ["Ga", 0.161, 0.3256, 0.6075], ["Ga", 0.3349, 0.6665, 0.6003], ["Ga", 0.3348, 0.1595, 0.6099], ["Ga", 0.5042, 0.5016, 0.6115], ["Ga", 0.6551, 0.8277, 0.6057], ["Ga", 0.4932, 0.9956, 0.603], ["Ga", 0.6662, 0.3272, 0.605], ["Ga", 0.828, 0.6572, 0.6009], ["Ga", 0.8289, 0.1643, 0.603], ["N", 0.1657, 0.6628, 0.5927], ["N", 0.3234, 0.9923, 0.5927], ["N", 0.168, 0.1621, 0.5946], ["N", 0.3335, 0.4959, 0.5961], ["N", 0.4954, 0.8321, 0.5891], ["N", 0.499, 0.3339, 0.5953], ["N", 0.6636, 0.6656, 0.5921], ["N", 0.8299, 0.9943, 0.5942], ["N", 0.6618, 0.1607, 0.5905], ["N", 0.8285, 0.491, 0.5893], ["N", 0.001, 0.825, 0.5937], ["N", 0.9997, 0.3283, 0.5916], ["Ga", 0.1662, 0.668, 0.5499], ["Ga", 0.3309, 0.9992, 0.5508], ["Ga", 0.1679, 0.1659, 0.5516], ["Ga", 0.334, 0.4979, 0.5509], ["Ga", 0.5006, 0.8344, 0.5482], ["Ga", 0.4994, 0.3336, 0.5519], ["Ga", 0.665, 0.6661, 0.5502], ["Ga", 0.8331, 0.9986, 0.5507], ["Ga", 0.666, 0.1665, 0.5491], ["Ga", 0.8321, 0.498, 0.5484], ["Ga", 0.0018, 0.833, 0.5507], ["Ga", 0.0006, 0.3327, 0.5496], ["N", 0.0, 0.5, 0.5368], ["N", 0.1667, 0.8333, 0.5368], ["N", 0.0, 0.0, 0.5368], ["N", 0.1667, 0.3333, 0.5368], ["N", 0.3333, 0.6667, 0.5368], ["N", 0.3333, 0.1667, 0.5368], ["N", 0.5, 0.5, 0.5368], ["N", 0.6667, 0.8333, 0.5368], ["N", 0.5, 0.0, 0.5368], ["N", 0.6667, 0.3333, 0.5368], ["N", 0.8333, 0.6667, 0.5368], ["N", 0.8333, 0.1667, 0.5368], ["Ga", 0.0, 0.5, 0.4945], ["Ga", 0.1667, 0.8333, 0.4945], ["Ga", 0.0, 0.0, 0.4945], ["Ga", 0.1667, 0.3333, 0.4945], ["Ga", 0.3333, 0.6667, 0.4945], ["Ga", 0.3333, 0.1667, 0.4945], ["Ga", 0.5, 0.5, 0.4945], ["Ga", 0.6667, 0.8333, 0.4945], ["Ga", 0.5, 0.0, 0.4945], ["Ga", 0.6667, 0.3333, 0.4945], ["Ga", 0.8333, 0.6667, 0.4945], ["Ga", 0.8333, 0.1667, 0.4945], ["N", 0.1667, 0.6667, 0.4806], ["N", 0.3333, 1.0, 0.4806], ["N", 0.1667, 0.1667, 0.4806], ["N", 0.3333, 0.5, 0.4806], ["N", 0.5, 0.8333, 0.4806], ["N", 0.5, 0.3333, 0.4806], ["N", 0.6667, 0.6667, 0.4806], ["N", 0.8333, 1.0, 0.4806], ["N", 0.6667, 0.1667, 0.4806], ["N", 0.8333, 0.5, 0.4806], ["N", 0.0, 0.8333, 0.4806], ["N", 1.0, 0.3333, 0.4806], ["Ga", 0.1667, 0.6667, 0.4383], ["Ga", 0.3333, 1.0, 0.4383], ["Ga", 0.1667, 0.1667, 0.4383], ["Ga", 0.3333, 0.5, 0.4383], ["Ga", 0.5, 0.8333, 0.4383], ["Ga", 0.5, 0.3333, 0.4383], ["Ga", 0.6667, 0.6667, 0.4383], ["Ga", 0.8333, 1.0, 0.4383], ["Ga", 0.6667, 0.1667, 0.4383], ["Ga", 0.8333, 0.5, 0.4383], ["Ga", 0.0, 0.8333, 0.4383], ["Ga", 1.0, 0.3333, 0.4383], ["N", 0.0, 0.5, 0.4245], ["N", 0.1667, 0.8333, 0.4245], ["N", 0.0, 0.0, 0.4245], ["N", 0.1667, 0.3333, 0.4245], ["N", 0.3333, 0.6667, 0.4245], ["N", 0.3333, 0.1667, 0.4245], ["N", 0.5, 0.5, 0.4245], ["N", 0.6667, 0.8333, 0.4245], ["N", 0.5, 0.0, 0.4245], ["N", 0.6667, 0.3333, 0.4245], ["N", 0.8333, 0.6667, 0.4245], ["N", 0.8333, 0.1667, 0.4245], ["Ga", 0.0, 0.5, 0.3821], ["Ga", 0.1667, 0.8333, 0.3821], ["Ga", 0.0, 0.0, 0.3821], ["Ga", 0.1667, 0.3333, 0.3821], ["Ga", 0.3333, 0.6667, 0.3821], ["Ga", 0.3333, 0.1667, 0.3821], ["Ga", 0.5, 0.5, 0.3821], ["Ga", 0.6667, 0.8333, 0.3821], ["Ga", 0.5, 0.0, 0.3821], ["Ga", 0.6667, 0.3333, 0.3821], ["Ga", 0.8333, 0.6667, 0.3821], ["Ga", 0.8333, 0.1667, 0.3821], ["N", 0.1667, 0.6667, 0.3683], ["N", 0.3333, 1.0, 0.3683], ["N", 0.1667, 0.1667, 0.3683], ["N", 0.3333, 0.5, 0.3683], ["N", 0.5, 0.8333, 0.3683], ["N", 0.5, 0.3333, 0.3683], ["N", 0.6667, 0.6667, 0.3683], ["N", 0.8333, 1.0, 0.3683], ["N", 0.6667, 0.1667, 0.3683], ["N", 0.8333, 0.5, 0.3683], ["N", 0.0, 0.8333, 0.3683], ["N", 1.0, 0.3333, 0.3683], ["H", 0.3333, 1.0, 0.3462], ["H", 0.1667, 0.1667, 0.3462], ["H", 0.3333, 0.5, 0.3462], ["H", 0.5, 0.8333, 0.3462], ["H", 0.6667, 0.6667, 0.3462], ["H", 0.6667, 0.1667, 0.3462], ["H", 0.8333, 0.5, 0.3462], ["H", 0.0, 0.8333, 0.3462], ["H", 1.0, 0.3333, 0.3462], ["Ga", 0.9919, 0.498, 0.0023], ["Ga", 0.1676, 0.8379, 0.0023], ["Ga", 0.0073, 0.0024, 0.0003], ["Ga", 0.1656, 0.3304, 0.9996], ["Ga", 0.3248, 0.6617, 0.0011], ["Ga", 0.3442, 0.1699, 0.9963], ["Ga", 0.4939, 0.5, 0.9995], ["Ga", 0.6602, 0.8292, 0.0013], ["Ga", 0.4985, 0.9936, 0.9955], ["Ga", 0.6652, 0.3364, 0.0035], ["Ga", 0.8316, 0.6765, 0.9986], ["Ga", 0.8327, 0.1653, 0.0074], ["N", 0.159, 0.6649, 0.0145], ["N", 0.3404, 0.0027, 0.0134], ["N", 0.1741, 0.1688, 0.013], ["N", 0.3277, 0.4981, 0.0143], ["N", 0.4939, 0.8293, 0.0139], ["N", 0.499, 0.3369, 0.0139], ["N", 0.6606, 0.6643, 0.0139], ["N", 0.8345, 0.9981, 0.0136], ["N", 0.6629, 0.1627, 0.0132], ["N", 0.8312, 0.5078, 0.0141], ["N", 0.0005, 0.8351, 0.0148], ["N", 0.9981, 0.3334, 0.015], ["Ga", 0.1663, 0.6671, 0.0567], ["Ga", 0.3354, 0.0016, 0.0555], ["Ga", 0.1688, 0.1672, 0.0554], ["Ga", 0.3331, 0.4999, 0.0562], ["Ga", 0.4988, 0.8334, 0.056], ["Ga", 0.498, 0.3334, 0.0561], ["Ga", 0.6657, 0.6654, 0.0561], ["Ga", 0.834, 0.998, 0.057], ["Ga", 0.6637, 0.1648, 0.0567], ["Ga", 0.8335, 0.5024, 0.0565], ["Ga", 0.9999, 0.8331, 0.0565], ["Ga", 0.0018, 0.3348, 0.0574], ["N", 0.0, 0.5, 0.07], ["N", 0.1667, 0.8333, 0.07], ["N", 0.0, 0.0, 0.07], ["N", 0.1667, 0.3333, 0.07], ["N", 0.3333, 0.6667, 0.07], ["N", 0.3333, 0.1667, 0.07], ["N", 0.5, 0.5, 0.07], ["N", 0.6667, 0.8333, 0.07], ["N", 0.5, 0.0, 0.07], ["N", 0.6667, 0.3333, 0.07], ["N", 0.8333, 0.6667, 0.07], ["N", 0.8333, 0.1667, 0.07], ["Ga", 0.0, 0.5, 0.1123], ["Ga", 0.1667, 0.8333, 0.1123], ["Ga", 0.0, 0.0, 0.1123], ["Ga", 0.1667, 0.3333, 0.1123], ["Ga", 0.3333, 0.6667, 0.1123], ["Ga", 0.3333, 0.1667, 0.1123], ["Ga", 0.5, 0.5, 0.1123], ["Ga", 0.6667, 0.8333, 0.1123], ["Ga", 0.5, 0.0, 0.1123], ["Ga", 0.6667, 0.3333, 0.1123], ["Ga", 0.8333, 0.6667, 0.1123], ["Ga", 0.8333, 0.1667, 0.1123], ["N", 0.1667, 0.6667, 0.1262], ["N", 0.3333, 1.0, 0.1262], ["N", 0.1667, 0.1667, 0.1262], ["N", 0.3333, 0.5, 0.1262], ["N", 0.5, 0.8333, 0.1262], ["N", 0.5, 0.3333, 0.1262], ["N", 0.6667, 0.6667, 0.1262], ["N", 0.8333, 1.0, 0.1262], ["N", 0.6667, 0.1667, 0.1262], ["N", 0.8333, 0.5, 0.1262], ["N", 0.0, 0.8333, 0.1262], ["N", 1.0, 0.3333, 0.1262], ["Ga", 0.1667, 0.6667, 0.1685], ["Ga", 0.3333, 1.0, 0.1685], ["Ga", 0.1667, 0.1667, 0.1685], ["Ga", 0.3333, 0.5, 0.1685], ["Ga", 0.5, 0.8333, 0.1685], ["Ga", 0.5, 0.3333, 0.1685], ["Ga", 0.6667, 0.6667, 0.1685], ["Ga", 0.8333, 1.0, 0.1685], ["Ga", 0.6667, 0.1667, 0.1685], ["Ga", 0.8333, 0.5, 0.1685], ["Ga", 0.0, 0.8333, 0.1685], ["Ga", 1.0, 0.3333, 0.1685], ["N", 0.0, 0.5, 0.1824], ["N", 0.1667, 0.8333, 0.1824], ["N", 0.0, 0.0, 0.1824], ["N", 0.1667, 0.3333, 0.1824], ["N", 0.3333, 0.6667, 0.1824], ["N", 0.3333, 0.1667, 0.1824], ["N", 0.5, 0.5, 0.1824], ["N", 0.6667, 0.8333, 0.1824], ["N", 0.5, 0.0, 0.1824], ["N", 0.6667, 0.3333, 0.1824], ["N", 0.8333, 0.6667, 0.1824], ["N", 0.8333, 0.1667, 0.1824], ["Ga", 0.0, 0.5, 0.2247], ["Ga", 0.1667, 0.8333, 0.2247], ["Ga", 0.0, 0.0, 0.2247], ["Ga", 0.1667, 0.3333, 0.2247], ["Ga", 0.3333, 0.6667, 0.2247], ["Ga", 0.3333, 0.1667, 0.2247], ["Ga", 0.5, 0.5, 0.2247], ["Ga", 0.6667, 0.8333, 0.2247], ["Ga", 0.5, 0.0, 0.2247], ["Ga", 0.6667, 0.3333, 0.2247], ["Ga", 0.8333, 0.6667, 0.2247], ["Ga", 0.8333, 0.1667, 0.2247], ["N", 0.1667, 0.6667, 0.2385], ["N", 0.3333, 1.0, 0.2385], ["N", 0.1667, 0.1667, 0.2385], ["N", 0.3333, 0.5, 0.2385], ["N", 0.5, 0.8333, 0.2385], ["N", 0.5, 0.3333, 0.2385], ["N", 0.6667, 0.6667, 0.2385], ["N", 0.8333, 1.0, 0.2385], ["N", 0.6667, 0.1667, 0.2385], ["N", 0.8333, 0.5, 0.2385], ["N", 0.0, 0.8333, 0.2385], ["N", 1.0, 0.3333, 0.2385], ["H", 0.3333, 1.0, 0.2606], ["H", 0.1667, 0.1667, 0.2606], ["H", 0.3333, 0.5, 0.2606], ["H", 0.5, 0.8333, 0.2606], ["H", 0.6667, 0.6667, 0.2606], ["H", 0.6667, 0.1667, 0.2606], ["H", 0.8333, 0.5, 0.2606], ["H", 0.0, 0.8333, 0.2606], ["H", 1.0, 0.3333, 0.2606], ["N", 0.7516, 0.0292, 0.9268], ["N", 0.6997, 0.0191, 0.8273], ["B", 0.6765, 0.6124, 0.9103], ["N", 0.0246, 0.5747, 0.7319], ["Hf", 0.1966, 0.0353, 0.9362], ["B", 0.7742, 0.1389, 0.8383], ["O", 0.4688, 0.9238, 0.8696], ["O", 0.8483, 0.9483, 0.6788], ["N", 0.6588, 0.4735, 0.9086], ["O", 0.7917, 0.7386, 0.9039], ["B", 0.1934, 0.2804, 0.6661], ["B", 0.3758, 0.7834, 0.8685], ["B", 0.548, 0.9072, 0.656], ["O", 0.4669, 0.0655, 0.691], ["O", 0.946, 0.4505, 0.9614], ["B", 0.1339, 0.7376, 0.6755], ["O", 0.1689, 0.6481, 0.9135], ["Hf", 0.5408, 0.2615, 0.9241], ["Hf", 0.4263, 0.3199, 0.7562], ["B", 0.8851, 0.5434, 0.83], ["N", 0.3381, 0.3428, 0.6608], ["B", 0.0445, 0.0777, 0.883], ["O", 0.9058, 0.5713, 0.8938], ["B", 0.2684, 0.7891, 0.7748], ["B", 0.4391, 0.0606, 0.6592], ["B", 0.5212, 0.6631, 0.8077], ["O", 0.2744, 0.2216, 0.7825], ["B", 0.8797, 0.6628, 0.6972], ["N", 0.3759, 0.1381, 0.6494], ["O", 0.4056, 0.559, 0.7936], ["O", 0.5944, 0.4127, 0.7833], ["N", 0.2622, 0.6974, 0.7515], ["Hf", 0.8404, 0.8798, 0.9358], ["B", 0.343, 0.5662, 0.8905], ["O", 0.0182, 0.3578, 0.9008], ["O", 0.1752, 0.9449, 0.7354], ["Hf", 0.7087, 0.6316, 0.7684], ["O", 0.8758, 0.605, 0.7677], ["B", 0.4721, 0.0489, 0.8746], ["O", 0.588, 0.9171, 0.7824], ["N", 0.4761, 0.2878, 0.6943], ["O", 0.2716, 0.6462, 0.9621], ["O", 0.5585, 0.7016, 0.6916], ["B", 0.7877, 0.4726, 0.9058], ["N", 0.7707, 0.4478, 0.8187], ["O", 0.5167, 0.7689, 0.8226], ["Hf", 0.5493, 0.0595, 0.7679], ["Hf", 0.4981, 0.4869, 0.6971], ["B", 0.6692, 0.362, 0.7994], ["O", 0.0578, 0.944, 0.6934], ["Hf", 0.9281, 0.1882, 0.6801], ["O", 0.7288, 0.7966, 0.7464], ["Hf", 0.7204, 0.9076, 0.7164], ["B", 0.1795, 0.682, 0.7269], ["B", 0.5726, 0.7004, 0.6619], ["O", 0.1034, 0.0409, 0.8105], ["B", 0.4564, 0.1699, 0.7088], ["O", 0.2765, 0.4723, 0.8698], ["B", 0.7269, 0.2269, 0.6568], ["N", 0.0115, 0.3613, 0.7047], ["N", 0.3759, 0.1711, 0.956], ["O", 0.8032, 0.5831, 0.64], ["B", 0.6394, 0.9548, 0.9469], ["N", 0.4914, 0.9856, 0.6434], ["O", 0.6182, 0.0376, 0.7278], ["O", 0.6479, 0.6731, 0.8044], ["O", 0.2153, 0.7452, 0.6997], ["O", 0.0997, 0.2875, 0.6466], ["Hf", 0.1217, 0.4644, 0.9363], ["N", 0.9798, 0.6634, 0.6768], ["O", 0.8277, 0.7299, 0.9617], ["O", 0.3264, 0.5099, 0.9194], ["N", 0.7342, 0.5913, 0.6899], ["O", 0.3095, 0.3635, 0.7279], ["O", 0.1275, 0.3293, 0.9615], ["O", 0.9651, 0.1359, 0.8761], ["N", 0.0106, 0.6445, 0.8396], ["O", 0.1884, 0.865, 0.962], ["B", 0.6046, 0.902, 0.8117], ["N", 0.7858, 0.3495, 0.9199], ["O", 0.4478, 0.4843, 0.9606], ["B", 0.3021, 0.002, 0.7483], ["O", 0.6362, 0.2287, 0.7909], ["O", 0.4137, 0.7075, 0.8872], ["O", 0.7184, 0.1921, 0.6864], ["N", 0.5704, 0.8009, 0.643], ["N", 0.5115, 0.959, 0.9542], ["O", 0.8481, 0.2561, 0.8521], ["N", 0.2413, 0.7243, 0.8562], ["B", 0.7083, 0.5851, 0.6603], ["Hf", 0.2217, 0.5419, 0.7863], ["B", 0.1305, 0.1269, 0.834], ["O", 0.6871, 0.3396, 0.9638], ["B", 0.3932, 0.2515, 0.6677], ["O", 0.1257, 0.2469, 0.8293], ["O", 0.5652, 0.5159, 0.7385], ["O", 0.677, 0.3004, 0.6446], ["Hf", 0.096, 0.2479, 0.7357], ["N", 0.5794, 0.1488, 0.8926], ["O", 0.8855, 0.1001, 0.721], ["B", 0.973, 0.9502, 0.6724], ["O", 0.3693, 0.0691, 0.8608], ["O", 0.3324, 0.1774, 0.9018], ["N", 0.3349, 0.9381, 0.7708], ["O", 0.9723, 0.5011, 0.6412], ["Hf", 0.0791, 0.3478, 0.8582], ["O", 0.5933, 0.9427, 0.6843], ["N", 0.1561, 0.0921, 0.8631], ["B", 0.6006, 0.0623, 0.6986], ["B", 0.0044, 0.4568, 0.7196], ["B", 0.0581, 0.8807, 0.7186], ["B", 0.143, 0.6474, 0.8334], ["Hf", 0.7898, 0.1861, 0.8991], ["O", 0.2162, 0.7188, 0.8004], ["O", 0.1208, 0.5029, 0.8253], ["O", 0.6634, 0.8527, 0.9614], ["Hf", 0.0915, 0.7241, 0.8834], ["O", 0.5641, 0.6258, 0.9193], ["O", 0.1177, 0.202, 0.6898], ["O", 0.0532, 0.0881, 0.762], ["O", 0.024, 0.0028, 0.908], ["O", 0.2204, 0.8996, 0.9084], ["B", 0.2895, 0.1137, 0.8749], ["N", 0.4244, 0.1396, 0.7389], ["O", 0.0249, 0.0061, 0.9604], ["Hf", 0.3096, 0.8184, 0.9388], ["O", 0.8122, 0.182, 0.6433], ["N", 0.5813, 0.5792, 0.6501], ["O", 0.1948, 0.7943, 0.6496], ["O", 0.0194, 0.9699, 0.6451], ["B", 0.9482, 0.6409, 0.7434], ["B", 0.8115, 0.3825, 0.9499], ["B", 0.1377, 0.1137, 0.785], ["O", 0.0975, 0.3761, 0.7645], ["B", 0.9206, 0.5753, 0.6526], ["B", 0.4502, 0.5396, 0.9352], ["N", 0.9446, 0.7431, 0.7239]]}, "structure_after_r2scan": {"lattice_angstrom": [[9.567, 5.524, 0.0], [-9.567, 5.524, 0.0], [0.0, 0.0, 46.236]], "sites_fractional": [["Ga", 0.9967, 0.496, 0.6035], ["Ga", 0.1704, 0.8296, 0.6101], ["Ga", 0.0011, 0.9943, 0.6076], ["Ga", 0.1643, 0.3306, 0.6057], ["Ga", 0.3342, 0.6684, 0.6005], ["Ga", 0.3373, 0.1637, 0.6106], ["Ga", 0.4931, 0.4914, 0.617], ["Ga", 0.6571, 0.8289, 0.6073], ["Ga", 0.496, 0.9985, 0.6049], ["Ga", 0.6676, 0.3301, 0.6053], ["Ga", 0.8283, 0.6599, 0.6023], ["Ga", 0.8322, 0.1679, 0.6034], ["N", 0.1657, 0.665, 0.5922], ["N", 0.3274, 0.9956, 0.5931], ["N", 0.1685, 0.1638, 0.5943], ["N", 0.336, 0.5003, 0.5953], ["N", 0.4973, 0.8344, 0.5904], ["N", 0.5015, 0.336, 0.5952], ["N", 0.6622, 0.6651, 0.5937], ["N", 0.8325, 0.9971, 0.5946], ["N", 0.6644, 0.1633, 0.5909], ["N", 0.8308, 0.4948, 0.5901], ["N", 0.0024, 0.8276, 0.5937], ["N", 0.001, 0.3326, 0.591], ["Ga", 0.1659, 0.6678, 0.55], ["Ga", 0.3318, 0.9998, 0.5513], ["Ga", 0.1679, 0.1657, 0.5517], ["Ga", 0.3355, 0.4989, 0.5513], ["Ga", 0.501, 0.835, 0.5491], ["Ga", 0.4998, 0.3348, 0.5525], ["Ga", 0.6643, 0.6657, 0.5516], ["Ga", 0.8332, 0.9987, 0.5513], ["Ga", 0.666, 0.1667, 0.5497], ["Ga", 0.8322, 0.4985, 0.5491], ["Ga", 0.0016, 0.833, 0.5511], ["Ga", 0.0005, 0.3334, 0.5496], ["N", 0.0, 0.5, 0.5368], ["N", 0.1667, 0.8333, 0.5368], ["N", 0.0, 0.0, 0.5368], ["N", 0.1667, 0.3333, 0.5368], ["N", 0.3333, 0.6667, 0.5368], ["N", 0.3333, 0.1667, 0.5368], ["N", 0.5, 0.5, 0.5368], ["N", 0.6667, 0.8333, 0.5368], ["N", 0.5, 0.0, 0.5368], ["N", 0.6667, 0.3333, 0.5368], ["N", 0.8333, 0.6667, 0.5368], ["N", 0.8333, 0.1667, 0.5368], ["Ga", 0.0, 0.5, 0.4945], ["Ga", 0.1667, 0.8333, 0.4945], ["Ga", 0.0, 0.0, 0.4945], ["Ga", 0.1667, 0.3333, 0.4945], ["Ga", 0.3333, 0.6667, 0.4945], ["Ga", 0.3333, 0.1667, 0.4945], ["Ga", 0.5, 0.5, 0.4945], ["Ga", 0.6667, 0.8333, 0.4945], ["Ga", 0.5, 0.0, 0.4945], ["Ga", 0.6667, 0.3333, 0.4945], ["Ga", 0.8333, 0.6667, 0.4945], ["Ga", 0.8333, 0.1667, 0.4945], ["N", 0.1667, 0.6667, 0.4806], ["N", 0.3333, 1.0, 0.4806], ["N", 0.1667, 0.1667, 0.4806], ["N", 0.3333, 0.5, 0.4806], ["N", 0.5, 0.8333, 0.4806], ["N", 0.5, 0.3333, 0.4806], ["N", 0.6667, 0.6667, 0.4806], ["N", 0.8333, 1.0, 0.4806], ["N", 0.6667, 0.1667, 0.4806], ["N", 0.8333, 0.5, 0.4806], ["N", 0.0, 0.8333, 0.4806], ["N", 1.0, 0.3333, 0.4806], ["Ga", 0.1667, 0.6667, 0.4383], ["Ga", 0.3333, 1.0, 0.4383], ["Ga", 0.1667, 0.1667, 0.4383], ["Ga", 0.3333, 0.5, 0.4383], ["Ga", 0.5, 0.8333, 0.4383], ["Ga", 0.5, 0.3333, 0.4383], ["Ga", 0.6667, 0.6667, 0.4383], ["Ga", 0.8333, 1.0, 0.4383], ["Ga", 0.6667, 0.1667, 0.4383], ["Ga", 0.8333, 0.5, 0.4383], ["Ga", 0.0, 0.8333, 0.4383], ["Ga", 1.0, 0.3333, 0.4383], ["N", 0.0, 0.5, 0.4245], ["N", 0.1667, 0.8333, 0.4245], ["N", 0.0, 0.0, 0.4245], ["N", 0.1667, 0.3333, 0.4245], ["N", 0.3333, 0.6667, 0.4245], ["N", 0.3333, 0.1667, 0.4245], ["N", 0.5, 0.5, 0.4245], ["N", 0.6667, 0.8333, 0.4245], ["N", 0.5, 0.0, 0.4245], ["N", 0.6667, 0.3333, 0.4245], ["N", 0.8333, 0.6667, 0.4245], ["N", 0.8333, 0.1667, 0.4245], ["Ga", 0.0, 0.5, 0.3821], ["Ga", 0.1667, 0.8333, 0.3821], ["Ga", 0.0, 0.0, 0.3821], ["Ga", 0.1667, 0.3333, 0.3821], ["Ga", 0.3333, 0.6667, 0.3821], ["Ga", 0.3333, 0.1667, 0.3821], ["Ga", 0.5, 0.5, 0.3821], ["Ga", 0.6667, 0.8333, 0.3821], ["Ga", 0.5, 0.0, 0.3821], ["Ga", 0.6667, 0.3333, 0.3821], ["Ga", 0.8333, 0.6667, 0.3821], ["Ga", 0.8333, 0.1667, 0.3821], ["N", 0.1667, 0.6667, 0.3683], ["N", 0.3333, 1.0, 0.3683], ["N", 0.1667, 0.1667, 0.3683], ["N", 0.3333, 0.5, 0.3683], ["N", 0.5, 0.8333, 0.3683], ["N", 0.5, 0.3333, 0.3683], ["N", 0.6667, 0.6667, 0.3683], ["N", 0.8333, 1.0, 0.3683], ["N", 0.6667, 0.1667, 0.3683], ["N", 0.8333, 0.5, 0.3683], ["N", 0.0, 0.8333, 0.3683], ["N", 1.0, 0.3333, 0.3683], ["H", 0.3333, 1.0, 0.3462], ["H", 0.1667, 0.1667, 0.3462], ["H", 0.3333, 0.5, 0.3462], ["H", 0.5, 0.8333, 0.3462], ["H", 0.6667, 0.6667, 0.3462], ["H", 0.6667, 0.1667, 0.3462], ["H", 0.8333, 0.5, 0.3462], ["H", 0.0, 0.8333, 0.3462], ["H", 1.0, 0.3333, 0.3462], ["Ga", 0.9949, 0.4999, 0.0015], ["Ga", 0.172, 0.8394, 0.0016], ["Ga", 0.0106, 0.0045, 0.0007], ["Ga", 0.1683, 0.3334, 0.9993], ["Ga", 0.3287, 0.6636, 1.0], ["Ga", 0.3481, 0.1724, 0.9964], ["Ga", 0.4956, 0.5006, 0.0], ["Ga", 0.6636, 0.8313, 0.0015], ["Ga", 0.5016, 0.9957, 0.9961], ["Ga", 0.6686, 0.3383, 0.0031], ["Ga", 0.8355, 0.679, 0.9981], ["Ga", 0.8359, 0.1673, 0.0065], ["N", 0.1626, 0.666, 0.0139], ["N", 0.3433, 0.0047, 0.0138], ["N", 0.1772, 0.172, 0.0132], ["N", 0.3299, 0.5004, 0.0146], ["N", 0.4967, 0.8302, 0.0141], ["N", 0.503, 0.3388, 0.0142], ["N", 0.6638, 0.6659, 0.0138], ["N", 0.8379, 0.0004, 0.014], ["N", 0.6664, 0.1654, 0.0135], ["N", 0.8346, 0.5097, 0.014], ["N", 0.0046, 0.8368, 0.0147], ["N", 0.0, 0.3357, 0.015], ["Ga", 0.1666, 0.6672, 0.0561], ["Ga", 0.3356, 0.0017, 0.0554], ["Ga", 0.1694, 0.168, 0.0552], ["Ga", 0.333, 0.5004, 0.0561], ["Ga", 0.4987, 0.8331, 0.0558], ["Ga", 0.4986, 0.3335, 0.056], ["Ga", 0.666, 0.6656, 0.0558], ["Ga", 0.8343, 0.9986, 0.0568], ["Ga", 0.6642, 0.1651, 0.0564], ["Ga", 0.834, 0.5028, 0.0561], ["Ga", 0.0005, 0.8332, 0.0562], ["Ga", 0.0019, 0.335, 0.0571], ["N", 0.0, 0.5, 0.07], ["N", 0.1667, 0.8333, 0.07], ["N", 0.0, 0.0, 0.07], ["N", 0.1667, 0.3333, 0.07], ["N", 0.3333, 0.6667, 0.07], ["N", 0.3333, 0.1667, 0.07], ["N", 0.5, 0.5, 0.07], ["N", 0.6667, 0.8333, 0.07], ["N", 0.5, 0.0, 0.07], ["N", 0.6667, 0.3333, 0.07], ["N", 0.8333, 0.6667, 0.07], ["N", 0.8333, 0.1667, 0.07], ["Ga", 0.0, 0.5, 0.1123], ["Ga", 0.1667, 0.8333, 0.1123], ["Ga", 0.0, 0.0, 0.1123], ["Ga", 0.1667, 0.3333, 0.1123], ["Ga", 0.3333, 0.6667, 0.1123], ["Ga", 0.3333, 0.1667, 0.1123], ["Ga", 0.5, 0.5, 0.1123], ["Ga", 0.6667, 0.8333, 0.1123], ["Ga", 0.5, 0.0, 0.1123], ["Ga", 0.6667, 0.3333, 0.1123], ["Ga", 0.8333, 0.6667, 0.1123], ["Ga", 0.8333, 0.1667, 0.1123], ["N", 0.1667, 0.6667, 0.1262], ["N", 0.3333, 1.0, 0.1262], ["N", 0.1667, 0.1667, 0.1262], ["N", 0.3333, 0.5, 0.1262], ["N", 0.5, 0.8333, 0.1262], ["N", 0.5, 0.3333, 0.1262], ["N", 0.6667, 0.6667, 0.1262], ["N", 0.8333, 1.0, 0.1262], ["N", 0.6667, 0.1667, 0.1262], ["N", 0.8333, 0.5, 0.1262], ["N", 0.0, 0.8333, 0.1262], ["N", 1.0, 0.3333, 0.1262], ["Ga", 0.1667, 0.6667, 0.1685], ["Ga", 0.3333, 1.0, 0.1685], ["Ga", 0.1667, 0.1667, 0.1685], ["Ga", 0.3333, 0.5, 0.1685], ["Ga", 0.5, 0.8333, 0.1685], ["Ga", 0.5, 0.3333, 0.1685], ["Ga", 0.6667, 0.6667, 0.1685], ["Ga", 0.8333, 1.0, 0.1685], ["Ga", 0.6667, 0.1667, 0.1685], ["Ga", 0.8333, 0.5, 0.1685], ["Ga", 0.0, 0.8333, 0.1685], ["Ga", 1.0, 0.3333, 0.1685], ["N", 0.0, 0.5, 0.1824], ["N", 0.1667, 0.8333, 0.1824], ["N", 0.0, 0.0, 0.1824], ["N", 0.1667, 0.3333, 0.1824], ["N", 0.3333, 0.6667, 0.1824], ["N", 0.3333, 0.1667, 0.1824], ["N", 0.5, 0.5, 0.1824], ["N", 0.6667, 0.8333, 0.1824], ["N", 0.5, 0.0, 0.1824], ["N", 0.6667, 0.3333, 0.1824], ["N", 0.8333, 0.6667, 0.1824], ["N", 0.8333, 0.1667, 0.1824], ["Ga", 0.0, 0.5, 0.2247], ["Ga", 0.1667, 0.8333, 0.2247], ["Ga", 0.0, 0.0, 0.2247], ["Ga", 0.1667, 0.3333, 0.2247], ["Ga", 0.3333, 0.6667, 0.2247], ["Ga", 0.3333, 0.1667, 0.2247], ["Ga", 0.5, 0.5, 0.2247], ["Ga", 0.6667, 0.8333, 0.2247], ["Ga", 0.5, 0.0, 0.2247], ["Ga", 0.6667, 0.3333, 0.2247], ["Ga", 0.8333, 0.6667, 0.2247], ["Ga", 0.8333, 0.1667, 0.2247], ["N", 0.1667, 0.6667, 0.2385], ["N", 0.3333, 1.0, 0.2385], ["N", 0.1667, 0.1667, 0.2385], ["N", 0.3333, 0.5, 0.2385], ["N", 0.5, 0.8333, 0.2385], ["N", 0.5, 0.3333, 0.2385], ["N", 0.6667, 0.6667, 0.2385], ["N", 0.8333, 1.0, 0.2385], ["N", 0.6667, 0.1667, 0.2385], ["N", 0.8333, 0.5, 0.2385], ["N", 0.0, 0.8333, 0.2385], ["N", 1.0, 0.3333, 0.2385], ["H", 0.3333, 1.0, 0.2606], ["H", 0.1667, 0.1667, 0.2606], ["H", 0.3333, 0.5, 0.2606], ["H", 0.5, 0.8333, 0.2606], ["H", 0.6667, 0.6667, 0.2606], ["H", 0.6667, 0.1667, 0.2606], ["H", 0.8333, 0.5, 0.2606], ["H", 0.0, 0.8333, 0.2606], ["H", 1.0, 0.3333, 0.2606], ["N", 0.7661, 0.0446, 0.929], ["N", 0.6431, 0.9793, 0.8352], ["B", 0.673, 0.6185, 0.911], ["N", 0.0837, 0.6157, 0.7356], ["Hf", 0.2027, 0.0364, 0.9371], ["B", 0.7402, 0.1044, 0.8413], ["O", 0.4422, 0.8892, 0.8901], ["O", 0.8699, 0.0083, 0.6741], ["N", 0.6611, 0.4819, 0.9085], ["O", 0.7822, 0.7466, 0.9036], ["B", 0.2259, 0.3136, 0.6614], ["B", 0.3775, 0.7612, 0.874], ["B", 0.5693, 0.9285, 0.6585], ["O", 0.5017, 0.1087, 0.6917], ["O", 0.9522, 0.4586, 0.9606], ["B", 0.1647, 0.753, 0.675], ["O", 0.186, 0.6522, 0.9125], ["Hf", 0.5451, 0.2662, 0.9236], ["Hf", 0.4722, 0.3768, 0.7657], ["B", 0.8996, 0.5314, 0.8338], ["N", 0.3563, 0.3526, 0.649], ["B", 0.058, 0.0732, 0.8828], ["O", 0.9156, 0.5954, 0.8973], ["B", 0.3089, 0.8244, 0.7697], ["B", 0.462, 0.0828, 0.6605], ["B", 0.5518, 0.6708, 0.8001], ["O", 0.3185, 0.2425, 0.7882], ["B", 0.9178, 0.69, 0.6996], ["N", 0.3899, 0.1485, 0.6495], ["O", 0.4498, 0.5484, 0.7872], ["O", 0.6532, 0.4722, 0.789], ["N", 0.3312, 0.7386, 0.7479], ["Hf", 0.8482, 0.8857, 0.9356], ["B", 0.345, 0.5348, 0.8886], ["O", 0.0213, 0.3634, 0.8985], ["O", 0.2153, 0.0021, 0.7249], ["Hf", 0.7805, 0.6877, 0.7667], ["O", 0.9389, 0.6478, 0.7727], ["B", 0.4683, 0.0265, 0.8819], ["O", 0.5951, 0.9546, 0.7839], ["N", 0.4923, 0.3252, 0.69], ["O", 0.2855, 0.6522, 0.9608], ["O", 0.5892, 0.7301, 0.6942], ["B", 0.793, 0.4873, 0.9059], ["N", 0.7784, 0.4287, 0.8269], ["O", 0.4936, 0.7477, 0.8113], ["Hf", 0.5628, 0.095, 0.7658], ["Hf", 0.5493, 0.5286, 0.7035], ["B", 0.6893, 0.3847, 0.8036], ["O", 0.021, 0.9539, 0.6973], ["Hf", 0.9681, 0.2362, 0.6795], ["O", 0.7735, 0.8408, 0.7447], ["Hf", 0.7636, 0.9577, 0.7159], ["B", 0.2365, 0.7149, 0.7254], ["B", 0.5953, 0.7217, 0.6644], ["O", 0.1338, 0.0404, 0.8081], ["B", 0.4838, 0.2184, 0.7077], ["O", 0.2716, 0.4347, 0.8696], ["B", 0.7516, 0.2532, 0.6564], ["N", 0.0571, 0.4016, 0.7066], ["N", 0.3842, 0.1765, 0.9564], ["O", 0.8321, 0.611, 0.6423], ["B", 0.6515, 0.9649, 0.9483], ["N", 0.5116, 0.0042, 0.6452], ["O", 0.6591, 0.0849, 0.7287], ["O", 0.69, 0.7226, 0.7999], ["O", 0.2565, 0.7676, 0.6974], ["O", 0.1214, 0.3228, 0.6453], ["Hf", 0.1258, 0.4661, 0.9343], ["N", 0.012, 0.6818, 0.6791], ["O", 0.8368, 0.7338, 0.9613], ["O", 0.3254, 0.4901, 0.9185], ["N", 0.7734, 0.6286, 0.6921], ["O", 0.3687, 0.4121, 0.7316], ["O", 0.1243, 0.3349, 0.9618], ["O", 0.9833, 0.137, 0.877], ["N", 0.0281, 0.6296, 0.8423], ["O", 0.205, 0.8699, 0.9622], ["B", 0.5803, 0.8975, 0.8107], ["N", 0.7901, 0.3605, 0.919], ["O", 0.4349, 0.4736, 0.9624], ["B", 0.3304, 0.0471, 0.7427], ["O", 0.6257, 0.25, 0.7921], ["O", 0.4255, 0.6736, 0.883], ["O", 0.7527, 0.2249, 0.6862], ["N", 0.59, 0.8207, 0.6457], ["N", 0.5227, 0.9652, 0.9558], ["O", 0.8352, 0.2212, 0.8526], ["N", 0.2616, 0.7287, 0.857], ["B", 0.7378, 0.6134, 0.6627], ["Hf", 0.2805, 0.5917, 0.7855], ["B", 0.1412, 0.1112, 0.8331], ["O", 0.6935, 0.345, 0.9637], ["B", 0.4169, 0.2759, 0.6635], ["O", 0.1196, 0.2223, 0.8291], ["O", 0.6363, 0.5432, 0.7409], ["O", 0.6917, 0.3191, 0.6447], ["Hf", 0.1483, 0.2915, 0.7349], ["N", 0.5839, 0.1415, 0.8949], ["O", 0.9342, 0.142, 0.7208], ["B", 0.9777, 0.977, 0.6715], ["O", 0.3708, 0.0373, 0.8642], ["O", 0.3402, 0.1703, 0.9012], ["N", 0.3498, 0.9688, 0.764], ["O", 0.9891, 0.5167, 0.6425], ["Hf", 0.0771, 0.3315, 0.8558], ["O", 0.6158, 0.9715, 0.6866], ["N", 0.1641, 0.0765, 0.8626], ["B", 0.6315, 0.0991, 0.6993], ["B", 0.0525, 0.4957, 0.7226], ["B", 0.0787, 0.9115, 0.7182], ["B", 0.1572, 0.629, 0.8385], ["Hf", 0.7957, 0.1926, 0.8997], ["O", 0.2568, 0.759, 0.7951], ["O", 0.159, 0.516, 0.8239], ["O", 0.6775, 0.8625, 0.9623], ["Hf", 0.104, 0.7291, 0.8839], ["O", 0.565, 0.6272, 0.9241], ["O", 0.1675, 0.2502, 0.6878], ["O", 0.1103, 0.1311, 0.7613], ["O", 0.0336, 0.0012, 0.9084], ["O", 0.216, 0.8974, 0.9099], ["B", 0.2954, 0.0954, 0.8752], ["N", 0.4556, 0.194, 0.738], ["O", 0.0333, 0.0097, 0.9613], ["Hf", 0.328, 0.8269, 0.9368], ["O", 0.8385, 0.213, 0.6428], ["N", 0.6067, 0.6009, 0.6534], ["O", 0.2147, 0.8034, 0.6481], ["O", 0.0312, 0.9723, 0.6458], ["B", 0.0051, 0.6775, 0.7473], ["B", 0.8174, 0.3912, 0.9491], ["B", 0.1821, 0.1365, 0.7854], ["O", 0.1572, 0.4192, 0.7646], ["B", 0.9467, 0.5986, 0.6544], ["B", 0.4455, 0.5308, 0.9366], ["N", 0.9828, 0.7687, 0.7274]]}, "definitions": "The barrier for holes is the channel's valence edge less the insulator's, and that for electrons is the insulator's conduction edge less the channel's. By our own rule, the glass's valence edge passes over one filled level for every 20 anions, which in oxides usually puts it 0.2 to 0.7 eV under the highest, and with nitrogen can put it further. Its conduction edge passes over up to as many empty levels that are spread over fewer than ten atoms.", "run_times": ["r²SCAN and HSE06 on the channel's crystal (4 atoms): 11 s on 16 vCPUs (Intel Xeon).", "melt, quench and vibrations of the glass with PET-MAD, 6 runs (122 atoms): 2,668 to 2,915 s each on 4 vCPUs (AMD EPYC).", "r²SCAN relaxation of the glass in the DFT code, 6 runs (122 atoms): 206 to 900 s each on 16 vCPUs (AMD EPYC).", "levels of the glass in the DFT code, once with HSE06 and twice with dielectric-dependent PBE0, 6 runs (122 atoms): 377 to 585 s each on 16 vCPUs (AMD EPYC, Intel Xeon).", "melt and quench of the insulator on the channel with PET-MAD, 10 runs (305 atoms): 1,310 to 2,922 s each on 16 vCPUs (AMD EPYC).", "r²SCAN relaxation of the stack in the DFT code, 10 runs (395 atoms): 509 to 1,805 s each on 16 vCPUs (Intel Xeon)."]}